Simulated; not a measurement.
{"material": "amorphous SiO₂/largely crystalline HfO₂ with an oxide layer of 75% Zr and 25% Lu", "family": "dipole layers between amorphous silica and largely crystalline hafnia", "design": {"dopant": "Zr", "codopant": "Lu", "share": 25}, "added_cations_1e14_per_cm2": {"Lu": 1.81, "Zr": 5.44}, "method": "Learned potentials made this structure. NEP89 quenched the two films, and PET-MAD relaxed them, and then, with every mass set to 25 u, melted the middle of the stack at 5000 K, held it at 3200 K for 4.5 ps, cooled it to 1400 K in 9 ps and then to 100 K, and relaxed it. r²SCAN at 500 eV (PAW, Γ point, dipole correction) then relaxed it for up to 12 steps, towards 0.12 eV/Å. Atoms tagged 0 stayed where the potentials put them, and those tagged 2 moved as one body. The undoped stacks' and crystalline oxides' values were calculated beforehand in the DFT code, with the same PAW files. A threshold shift is the vacuum step of a blank, which is the same stack with a layer of HfO₂, less this stack's.", "check_against_measurements": "This method missed its check: for six elements, differences between mean shifts were 0.32 V off, where 0.25 was allowed and predicting no change gives 0.44. That supports a large change's direction, and not its size. The other quantities are unchecked. No measured shift was compared for Lu. No measured shift was compared for Zr.", "limits": "There is no silicon channel, gate metal or fixed charge, and the layer was put at the interface by hand. The potentials have no explicit long-range electrostatics. PET-MAD's energies favour large dipoles more than r²SCAN's do, so it probably exaggerates differences between layers. The slab's free faces can set its gap. The melt's height is fixed by an assumed volume for each oxide, which the added thickness mostly repeats.", "note": "This is one small glass. Its step scatters from glass to glass by 0.6 to 1.2 V, depending on the layer, so only the mean of many is a prediction. A state's shares are as the DFT code divides it among the atoms, and another division would give other shares.", "zero_of_the_shifts": "The blank only adds HfO₂ to HfO₂, which should shift nothing, yet its vacuum step lies 0.26 ± 0.05 V from that of the stack with no layer, for an unknown cause. So the zero of these shifts is unsure by about that much, and those from the blank were mostly more negative than the measured ones. This layer's mean shift is negative from the blank and positive from the stack with no layer, so the calculation doesn't show which way it moves a threshold.", "threshold_shift_of_all_cells_V": {"mean": -0.093, "standard_error": 0.061, "cells": 127, "mean_from_the_stack_with_no_layer": 0.165}, "r2SCAN": {"vacuum_step_hafnia_less_silica_eV": -1.047, "slab_gap_eV": 3.943, "highest_filled_state_shares": {"O": 0.89, "Si": 0.0, "Hf": 0.03, "Zr": 0.01, "Lu": 0.07}, "lowest_empty_state_shares": {"O": 0.42, "Si": 0.0, "Hf": 0.54, "Zr": 0.04, "Lu": 0.0}, "threshold_shift_V": -0.348, "largest_force_left_eV_per_angstrom": 0.093, "dopants": {"Lu": {"effective_coordination_number": 4.54, "oxygen_bond_angstrom": 2.164, "share_of_its_oxygens_on_Si": 0.56, "share_of_its_oxygens_on_Hf": 0.56}, "Zr": {"effective_coordination_number": 4.71, "oxygen_bond_angstrom": 2.047, "share_of_its_oxygens_on_Si": 0.52, "share_of_its_oxygens_on_Hf": 0.55}}, "Si_O_Si_bridges": 40, "oxygens_on_one_Si": 16, "O_O_bonds": 0}, "structure_from_the_learned_potentials": {"cell_angstrom": [10.5, 10.5, 29.0], "elements": "O O Si O Si O O O O O Si Si O O O O O O O Si O O Si O O O O O Si O O O O Si O Si O Si O O Si O O O Si O O O Si O Si Si Si Si Si O O O O O O O O O Si Si Si Si O Si O Si O O O Hf O O O O O O O Hf Hf O O O O O Hf Hf O O O O O O Hf Hf O O Hf O Hf O O Hf Hf O Hf Hf O O Hf O Hf O O Hf O O O O O O Hf O Hf O O Hf O O O Hf O Hf Hf O O Hf Hf O O O O Zr Lu Zr O Lu O O O O O Zr O O O O O Zr Zr Zr O", "tags": "11101100100001111100010011001010101110101001101101000000001100000111111121221212111222211121221111211111122112211222122221212222112211121122211211111111111111111111111", "positions_angstrom": [[1.607, 3.681, 11.846], [10.166, 4.382, 9.205], [2.181, 0.397, 9.406], [2.556, 7.418, 8.587], [1.568, 2.025, 11.983], [7.752, 1.641, 13.844], [2.048, 0.667, 7.76], [3.734, 3.728, 5.826], [1.16, 9.681, 9.6], [0.396, 8.59, 7.542], [4.088, 7.032, 8.236], [5.14, 9.681, 6.707], [4.251, 5.845, 7.149], [2.647, 1.673, 13.093], [5.886, 6.638, 14.554], [9.316, 4.646, 11.722], [0.399, 7.423, 10.071], [1.582, 6.099, 11.879], [7.866, 5.01, 7.437], [4.957, 4.532, 6.511], [5.914, 10.472, 7.909], [8.304, 10.482, 9.047], [1.022, 4.642, 8.4], [4.654, 8.32, 7.447], [7.115, 1.334, 10.84], [6.475, 8.755, 10.048], [7.579, 8.41, 7.738], [7.849, 2.363, 8.177], [7.577, 3.19, 14.293], [9.134, 9.117, 5.665], [0.07, 1.784, 12.552], [1.551, 3.405, 7.488], [7.528, 4.233, 9.798], [1.189, 8.236, 8.89], [8.766, 9.7, 12.261], [0.919, 7.551, 11.599], [4.271, 7.993, 11.284], [7.139, 3.821, 8.257], [3.917, 4.928, 11.733], [9.204, 5.132, 5.294], [2.454, 4.912, 11.141], [6.347, 9.361, 5.632], [3.873, 10.435, 6.034], [2.192, 4.923, 9.532], [9.238, 8.737, 13.441], [7.524, 7.031, 5.551], [6.33, 6.527, 11.744], [1.75, 1.608, 10.396], [2.306, 0.413, 6.176], [3.495, 10.259, 10.186], [7.704, 5.474, 5.889], [7.001, 9.549, 8.732], [0.225, 5.644, 5.682], [2.143, 3.384, 5.946], [7.676, 8.526, 6.112], [5.615, 3.677, 7.728], [6.231, 4.824, 5.482], [2.024, 1.841, 5.443], [5.095, 6.589, 9.395], [9.264, 2.296, 10.323], [0.423, 7.21, 5.226], [0.58, 5.734, 7.276], [1.295, 9.807, 5.51], [1.266, 4.502, 5.117], [0.193, 8.676, 5.951], [5.662, 7.466, 10.649], [9.071, 3.999, 10.314], [8.026, 1.498, 9.523], [10.315, 7.642, 12.798], [3.484, 9.35, 11.58], [2.02, 10.06, 15.262], [7.223, 7.148, 15.238], [9.143, 6.893, 22.048], [3.293, 4.121, 17.562], [7.394, 9.646, 23.822], [5.646, 8.357, 23.442], [4.017, 0.364, 20.221], [2.148, 4.373, 21.858], [6.077, 1.703, 17.54], [3.897, 1.963, 23.881], [0.821, 4.142, 16.471], [0.14, 1.749, 16.14], [8.664, 7.952, 18.94], [9.15, 3.114, 23.446], [0.395, 0.529, 22.348], [5.651, 4.365, 21.861], [0.399, 1.963, 23.875], [6.667, 3.947, 13.21], [7.014, 3.313, 15.785], [8.057, 6.004, 16.054], [9.144, 8.358, 23.44], [9.18, 9.849, 19.62], [3.891, 9.647, 23.816], [7.395, 7.206, 23.869], [3.893, 5.562, 20.268], [6.115, 4.867, 17.777], [1.603, 0.317, 17.847], [7.135, 3.065, 19.946], [7.395, 5.774, 22.342], [5.034, 8.726, 19.91], [7.48, 0.333, 20.246], [3.533, 2.0, 16.101], [7.408, 6.65, 18.034], [0.258, 0.488, 20.267], [2.053, 10.055, 19.669], [3.892, 7.208, 23.868], [3.895, 4.403, 23.814], [2.22, 4.683, 19.511], [0.122, 10.314, 16.434], [0.391, 9.649, 23.813], [3.894, 5.776, 22.342], [0.159, 7.072, 18.46], [8.872, 10.346, 17.579], [7.399, 1.961, 23.883], [3.896, 0.529, 22.354], [0.397, 4.404, 23.809], [2.599, 5.462, 16.07], [5.649, 9.616, 21.863], [2.146, 6.896, 22.044], [5.65, 3.112, 23.448], [2.148, 1.644, 22.06], [10.008, 9.538, 14.603], [5.645, 6.89, 22.052], [0.368, 5.475, 20.153], [2.143, 9.619, 21.858], [9.148, 4.368, 21.859], [2.148, 3.115, 23.444], [5.648, 1.64, 22.067], [5.063, 3.426, 16.646], [1.506, 2.905, 19.123], [9.146, 1.644, 22.062], [7.397, 0.526, 22.355], [0.518, 8.65, 19.575], [5.809, 7.122, 19.129], [4.576, 3.017, 19.452], [2.144, 8.36, 23.437], [7.534, 5.572, 20.144], [5.642, 4.674, 19.732], [0.394, 5.778, 22.336], [7.4, 4.402, 23.817], [9.139, 9.619, 21.862], [5.822, 1.476, 19.503], [8.917, 4.091, 19.768], [0.396, 7.208, 23.864], [0.354, 8.133, 16.752], [5.419, 0.005, 15.37], [1.956, 8.749, 11.974], [1.787, 2.395, 17.228], [1.446, 8.004, 14.864], [8.659, 1.147, 12.199], [1.199, 5.858, 14.607], [0.167, 4.592, 13.281], [4.067, 9.993, 12.897], [5.757, 9.889, 18.495], [4.261, 4.541, 15.096], [8.074, 7.869, 14.079], [9.1, 3.803, 14.467], [6.662, 10.328, 16.79], [9.208, 5.461, 18.152], [1.831, 6.075, 18.048], [3.215, 8.448, 19.464], [9.181, 2.914, 18.192], [3.107, 7.276, 15.768], [3.557, 0.525, 14.568], [9.323, 3.986, 16.586], [5.362, 5.382, 13.126], [6.953, 8.16, 16.537]]}, "structure_after_r2SCAN": {"cell_angstrom": [10.5, 10.5, 29.0], "elements": "O O Si O Si O O O O O Si Si O O O O O O O Si O O Si O O O O O Si O O O O Si O Si O Si O O Si O O O Si O O O Si O Si Si Si Si Si O O O O O O O O O Si Si Si Si O Si O Si O O O Hf O O O O O O O Hf Hf O O O O O Hf Hf O O O O O O Hf Hf O O Hf O Hf O O Hf Hf O Hf Hf O O Hf O Hf O O Hf O O O O O O Hf O Hf O O Hf O O O Hf O Hf Hf O O Hf Hf O O O O Zr Lu Zr O Lu O O O O O Zr O O O O O Zr Zr Zr O", "tags": "11101100100001111100010011001010101110101001101101000000001100000111111121221212111222211121221111211111122112211222122221212222112211121122211211111111111111111111111", "positions_angstrom": [[1.621, 3.736, 11.796], [10.171, 4.381, 9.205], [2.143, 0.424, 9.408], [2.556, 7.418, 8.587], [1.528, 2.093, 11.925], [7.676, 1.743, 13.862], [2.048, 0.667, 7.76], [3.734, 3.728, 5.826], [1.162, 9.678, 9.598], [0.396, 8.59, 7.542], [4.088, 7.032, 8.236], [5.14, 9.681, 6.707], [4.251, 5.845, 7.149], [2.648, 1.705, 12.976], [5.734, 6.842, 14.499], [9.326, 4.627, 11.726], [0.346, 7.444, 10.04], [1.498, 6.138, 11.841], [7.866, 5.01, 7.437], [4.957, 4.532, 6.511], [5.914, 10.472, 7.909], [8.292, 10.488, 9.06], [1.022, 4.642, 8.4], [4.654, 8.32, 7.447], [7.098, 1.406, 10.84], [6.451, 8.781, 10.046], [7.579, 8.41, 7.738], [7.849, 2.363, 8.177], [7.45, 3.302, 14.258], [9.134, 9.117, 5.665], [0.05, 1.958, 12.592], [1.551, 3.405, 7.488], [7.532, 4.243, 9.792], [1.189, 8.236, 8.89], [8.754, 9.837, 12.136], [0.838, 7.589, 11.576], [4.195, 8.039, 11.206], [7.139, 3.821, 8.257], [3.876, 5.058, 11.699], [9.204, 5.132, 5.294], [2.416, 4.994, 11.116], [6.347, 9.361, 5.632], [3.873, 10.435, 6.034], [2.194, 4.96, 9.504], [9.148, 8.865, 13.34], [7.524, 7.031, 5.551], [6.278, 6.611, 11.775], [1.63, 1.642, 10.347], [2.306, 0.413, 6.176], [3.447, 10.356, 10.245], [7.704, 5.474, 5.889], [7.001, 9.549, 8.732], [0.225, 5.644, 5.682], [2.143, 3.384, 5.946], [7.676, 8.526, 6.112], [5.615, 3.677, 7.728], [6.231, 4.824, 5.482], [2.024, 1.841, 5.443], [5.1, 6.598, 9.393], [9.268, 2.305, 10.318], [0.423, 7.21, 5.226], [0.58, 5.734, 7.276], [1.295, 9.807, 5.51], [1.266, 4.502, 5.117], [0.193, 8.676, 5.951], [5.62, 7.506, 10.646], [9.071, 4.006, 10.31], [8.025, 1.504, 9.527], [10.203, 7.737, 12.734], [3.422, 9.381, 11.594], [1.923, 10.209, 15.201], [7.088, 7.352, 15.144], [8.97, 7.083, 21.952], [3.125, 4.279, 17.471], [7.221, 9.836, 23.725], [5.473, 8.547, 23.346], [3.845, 0.558, 20.125], [1.975, 4.563, 21.762], [5.944, 1.874, 17.474], [3.724, 2.153, 23.784], [0.658, 4.29, 16.285], [0.003, 1.89, 16.02], [8.502, 8.139, 18.847], [8.977, 3.304, 23.35], [0.222, 0.719, 22.251], [5.478, 4.555, 21.765], [0.226, 2.153, 23.779], [6.517, 4.004, 13.165], [6.904, 3.473, 15.752], [7.921, 6.2, 15.948], [8.971, 8.548, 23.344], [9.021, 10.027, 19.539], [3.718, 9.837, 23.72], [7.222, 7.395, 23.772], [3.722, 5.742, 20.17], [5.962, 5.052, 17.685], [1.458, 0.498, 17.751], [6.969, 3.264, 19.869], [7.222, 5.964, 22.245], [4.863, 8.904, 19.805], [7.328, 0.53, 20.155], [3.404, 2.148, 16.028], [7.237, 6.848, 17.94], [0.091, 0.678, 20.169], [1.893, 10.24, 19.575], [3.72, 7.397, 23.771], [3.722, 4.592, 23.717], [2.048, 4.857, 19.418], [0.006, 10.472, 16.336], [0.218, 9.838, 23.716], [3.721, 5.966, 22.245], [-0.008, 7.264, 18.363], [8.752, 10.518, 17.49], [7.226, 2.151, 23.786], [3.723, 0.719, 22.258], [0.224, 4.594, 23.713], [2.473, 5.632, 15.993], [5.476, 9.806, 21.767], [1.973, 7.086, 21.948], [5.477, 3.301, 23.352], [1.975, 1.833, 21.963], [9.916, 9.68, 14.493], [5.472, 7.08, 21.955], [0.188, 5.653, 20.064], [1.97, 9.809, 21.762], [8.975, 4.558, 21.762], [1.975, 3.305, 23.348], [5.476, 1.83, 21.97], [4.923, 3.573, 16.615], [1.318, 3.097, 18.998], [8.973, 1.834, 21.966], [7.224, 0.716, 22.258], [0.358, 8.836, 19.487], [5.635, 7.303, 19.031], [4.428, 3.208, 19.299], [1.971, 8.549, 23.341], [7.372, 5.772, 20.046], [5.48, 4.867, 19.642], [0.222, 5.968, 22.24], [7.227, 4.592, 23.72], [8.966, 9.809, 21.765], [5.671, 1.664, 19.429], [8.76, 4.298, 19.678], [0.223, 7.398, 23.767], [0.217, 8.289, 16.656], [5.364, 0.204, 15.298], [1.891, 8.77, 11.98], [1.632, 2.57, 17.113], [1.355, 8.166, 14.762], [8.622, 1.276, 12.224], [1.153, 6.01, 14.477], [0.166, 4.538, 13.311], [3.997, 9.956, 12.944], [5.634, 10.062, 18.424], [4.162, 4.698, 15.033], [7.927, 8.076, 13.977], [8.95, 3.957, 14.397], [6.582, 10.51, 16.736], [9.043, 5.659, 18.062], [1.63, 6.213, 17.947], [3.052, 8.642, 19.331], [9.012, 3.124, 18.094], [2.982, 7.444, 15.751], [3.492, 0.634, 14.525], [9.143, 4.208, 16.502], [5.25, 5.484, 13.147], [6.828, 8.357, 16.448]]}, "run_times": ["melt and quench of 2 cells with the learned potential PET-MAD, 64 runs (167 atoms): 2,313 to 8,141 s each on 4 vCPUs (AMD EPYC, Intel Xeon).", "r²SCAN relaxation, 128 runs (167 atoms): 123 to 738 s each on 16 vCPUs (AMD EPYC, Intel Xeon).", "HSE06 single point, 4 runs (167 atoms): 659 to 696 s each on 16 vCPUs (AMD EPYC)."]}